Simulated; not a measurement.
{"formula": "SrCu4F12", "space_group": "Im-3", "property": "altermagnetism and spin splitting", "method": {"name": "r²SCAN", "program": "The DFT code and BoltzTraP2 26.3.1", "known_error": "Its classing of a given order agreed with a second analysis for all 137 antiferromagnets in our tests, and r²SCAN overstated the largest splitting by 40% in the one metal that we set against photoemission (Yang et al., arXiv:2405.12575)."}, "notes": ["These values belong to the calculated collinear order, which may well not be the real one, and another order would have others.", "The remaining notes are on the crystal's structure and ground state.", "Without a U, r²SCAN can turn an insulating oxide or halide with moments into a metal.", "r²SCAN can give a metal moments that are too large, or that the real one lacks, and can choose the wrong order."], "caution": "The crystal's structure or ground state is in some doubt; see the notes after the results.", "values": {"is_altermagnet": true, "largest_spin_moment_within_a_sphere_μB": 0.94, "wave_type": "d", "mean_splitting_in_the_top_1_eV_of_filled_states_eV": 0.009, "mean_splitting_in_the_bottom_1_eV_of_empty_states_eV": 0.017, "largest_splitting_in_those_filled_states_eV": 0.052, "largest_spin_polarisation_of_a_current_percent": 11, "is_clearly_below_other_sorts_of_order": null, "best_other_order_less_best_altermagnet_meV_per_magnetic_atom": 5.5}, "structure": {"cell": {"a": 7.642}, "sites": [["Sr", "2a", 0, 0, 0], ["Cu", "8c", 0.25, 0.25, 0.25], ["F", "24g", 0, 0.215, 0.2648]], "relaxed_in": "r²SCAN", "starting_structure": "a calculated one from the Open Quantum Materials Database"}, "ground_state": {"method": "r²SCAN", "program": "dft", "energy_above_hull_meV_per_atom": 0, "magnetic_order": "antiferromagnetic"}, "notes_on_the_results": {"notes": ["In the calculated order, spins are opposed in 2/3 of the Cu–Cu pairs at 3.82 Å and in 2/3 at 5.40 Å. The real crystal's pattern can be another.", "It is an altermagnet, of d-wave type. No translation or inversion takes one spin's atoms to the other's, but a twofold rotation does. So the two spins' bands are split, with a sign that changes across two surfaces through Γ. Of the orders that were searched, the best that isn't an altermagnet lies 5.5 meV per Cu higher. That compares the best order of each sort on the structure and k-points of the search's rougher runs, and so leaves out what each gains by relaxing. An order that alternates from cell to cell is no altermagnet. For each of the 4 distinct ways to double the cell, the one that is most like this order was also run, with no atom moved from this order's own relaxed structure. The lowest of those, which alternates across the (110) planes, lies 46 meV per Cu higher. The energy that is given for the best other order counts the lowest of the doubled cells too.", "The splittings leave out spin–orbit coupling, and are between each band and the same band of the other spin at its k-point. A mean splitting is over a mesh of 1,009 k-points that is skewed to keep off the planes where symmetry allows no splitting. The largest splitting found in the top 1 eV of the filled states is 0.052 eV, between −1.02 and −0.96 eV from the Fermi level, at a point near k = (0.5, 0.4, 0.1). Bands are paired in order of energy, which understates a splitting where they cross. By BoltzTraP2, at 300 K and with one relaxation time for both spins, a current is polarised by up to 11%, one way along [0 1 1] and the other way along [0 1 −1]. Here k is in the reciprocal axes of the conventional cell.", "The remaining notes are on the crystal's structure and ground state.", "In its magnetic order, a distortion strains the crystal by up to 2.5% and shifts atoms by up to 0.04 Å, which is averaged out in the structure that is given."]}, "run_times": {"this_property": ["r²SCAN single point with band energies (17 atoms, 500 k-points, bands at 504 k-points, spin-polarised): 75 s on 16 vCPUs (AMD EPYC).", "BoltzTraP2, band interpolation and Boltzmann transport for one spin (17 atoms, 4 bands, 282 irreducible k-points): 2 s on 16 vCPUs (Intel Xeon).", "r²SCAN single point, 5 runs (spin-polarised): from 18 s (17 atoms, 6×6×6 k-mesh) to 57 s (34 atoms, 108 k-points) on 16 vCPUs (AMD EPYC), summing to 3.6 min.", "Together these used 78 vCPU-minutes."]}}